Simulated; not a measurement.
{"material": "amorphous Hf₀.₈Sr₀.₂O₁.₃₁N₀.₃₃ on 4H-SiC", "family": "amorphous insulators on GaN and silicon carbide", "design": {"channel": "4H-SiC", "host": "Hf", "guest": "Sr", "share": 0.2, "nitrogen": 0.2}, "what": "one cell of amorphous Hf₀.₈Sr₀.₂O₁.₃₁N₀.₃₃", "formula": "Hf32Sr8N14O51", "method": "Quenched from the melt with the learned potential PET-MAD, which also gave the vibrations, and relaxed with its cell in r²SCAN (our DFT code). The gap with vibrations is from one snapshot, so its difference from the gap at rest is noisy. A gap is at Γ. It passes over one filled level for every 20 anions, and up to as many empty ones that are spread over fewer than ten atoms. The optical permittivity is from r²SCAN in VASP.", "check_against_measurements": {"summary": "Barriers for holes were compared with 18 photoemission values from three groups, mostly of simple oxides on GaN. A change of insulator within one group's values was 0.63 eV off, against 1.03 eV for predicting no change, but among the metal oxides alone it was hardly better than predicting no change. Barriers for electrons failed the same check (1.6 eV off, no better than no change), and oxynitrides, the interface's own dipole and the other properties are unchecked.", "properties": {"barrier for holes": {"bar": "missed, with an error in a change of 0.63 eV, where 0.5 was allowed and predicting no change gives 1.03", "least_change_taken_as_resolved": "0.65 eV"}}, "failed": {"barrier for electrons": "an error in a change of 1.63 eV, against a bar of 0.50 and 1.60 for predicting no change"}}, "known_limit": "Against 12 measured cases on GaN and SiC, ten of this method's conduction edges were within about 0.8 eV, as often high as low. MgO's was about 3 eV too low, and that of an oxide of Al and Ti 1.5 eV too high. So a change in the barrier for electrons between insulators was no better than predicting none.", "caveats": ["By our own rule, a cell is partly crystallised if its cations' strongest Bragg peak is over half a perfect crystal's. Glassy ones have 0.15 to 0.4 of it, and some lie between.", "The hybrid's gaps of these glasses can miss those of real films by about 2 eV either way. Silica's is 9.9 eV against a measured 8.9 (Afanas'ev and Stesmans, 2000), and MgO's barriers on GaN are 2.3 eV for holes and 0.1 for electrons, against a measured 1.2 and 2.8 (Supardan and colleagues, 2019)."], "quench_ps": 13.8, "partly_crystallised": false, "density_g_cm3": 7.884, "optical_permittivity_zz": 4.231, "gap_ev": {"r2scan": 3.475, "hse06": 4.289, "dielectric_dependent_pbe0": 4.915, "dielectric_dependent_pbe0_with_vibrations": 4.664}, "cations": {"Hf": {"anions_around": 5.844, "median_bond_angstrom": 2.109}, "Sr": {"anions_around": 5.875, "median_bond_angstrom": 2.558}}, "largest_force_left_ev_angstrom": 0.018, "structure_from_learned_potential": {"lattice_angstrom": [[11.566, 0.0, 0.0], [0.0, 11.566, 0.0], [0.0, 0.0, 11.566]], "sites_fractional": [["Hf", 0.7461, 0.0599, 0.5888], ["O", 0.3224, 0.4891, 0.9505], ["O", 0.5626, 0.211, 0.845], ["Hf", 0.0487, 0.0099, 0.7454], ["Sr", 0.5189, 0.237, 0.2634], ["O", 0.2413, 0.56, 0.1542], ["O", 0.9933, 0.6852, 0.5899], ["Sr", 0.8948, 0.466, 0.8568], ["O", 0.7404, 0.5167, 0.4874], ["O", 0.9796, 0.6424, 0.2431], ["O", 0.8649, 0.7139, 0.4001], ["O", 0.7621, 0.5399, 0.0076], ["O", 0.404, 0.7743, 0.3977], ["N", 0.1115, 0.343, 0.2698], ["Hf", 0.0917, 0.9435, 0.2573], ["Hf", 0.551, 0.536, 0.3862], ["Sr", 0.664, 0.8207, 0.393], ["O", 0.8791, 0.4455, 0.1921], ["Hf", 0.7405, 0.3352, 0.4685], ["Hf", 0.7041, 0.4368, 0.1383], ["N", 0.1197, 0.8361, 0.7164], ["Hf", 0.0886, 0.386, 0.4563], ["Hf", 0.4086, 0.3882, 0.568], ["Sr", 0.908, 0.2402, 0.2518], ["O", 0.5534, 0.6619, 0.751], ["O", 0.1322, 0.7433, 0.9837], ["O", 0.9129, 0.4085, 0.418], ["Hf", 0.8422, 0.5553, 0.3385], ["N", 0.3643, 0.9401, 0.9328], ["N", 0.2156, 0.7116, 0.5125], ["O", 0.9145, 0.908, 0.8474], ["O", 0.6749, 0.2656, 0.0911], ["Hf", 0.9935, 0.0545, 0.9891], ["Hf", 0.284, 0.6411, 0.3301], ["O", 0.3324, 0.1964, 0.3414], ["Sr", 0.1437, 0.2906, 0.7339], ["O", 0.5237, 0.4275, 0.157], ["N", 0.5657, 0.6599, 0.5085], ["N", 0.6645, 0.7954, 0.9879], ["Hf", 0.5027, 0.8763, 0.0304], ["Hf", 0.211, 0.8876, 0.5665], ["O", 0.7011, 0.2347, 0.6157], ["Hf", 0.4223, 0.5635, 0.0926], ["Hf", 0.671, 0.6469, 0.9009], ["Hf", 0.2886, 0.1489, 0.5017], ["Sr", 0.9307, 0.7346, 0.0536], ["O", 0.3779, 0.5257, 0.4386], ["Hf", 0.7413, 0.9207, 0.8868], ["N", 0.5561, 0.3754, 0.4698], ["O", 0.7205, 0.486, 0.7295], ["Hf", 0.1732, 0.58, 0.952], ["Hf", 0.6383, 0.3342, 0.7421], ["Hf", 0.0424, 0.7179, 0.4155], ["Hf", 0.0014, 0.0954, 0.495], ["O", 0.2468, 0.3216, 0.5259], ["O", 0.6864, 0.5706, 0.262], ["O", 0.7601, 0.7876, 0.5869], ["O", 0.0327, 0.5178, 0.0283], ["O", 0.127, 0.5545, 0.3683], ["N", 0.4705, 0.4031, 0.7356], ["O", 0.2402, 0.0062, 0.1866], ["O", 0.0027, 0.153, 0.8358], ["O", 0.4213, 0.7203, 0.0277], ["N", 0.9132, 0.9892, 0.6209], ["O", 0.7691, 0.2959, 0.8591], ["N", 0.1985, 0.793, 0.2805], ["O", 0.7149, 0.3271, 0.3008], ["O", 0.1017, 0.4813, 0.5955], ["Hf", 0.0715, 0.4969, 0.1968], ["N", 0.1312, 0.9802, 0.914], ["O", 0.6824, 0.9976, 0.7438], ["Sr", 0.4256, 0.3112, 0.9566], ["Sr", 0.4622, 0.0458, 0.7531], ["O", 0.6, 0.0161, 0.9626], ["O", 0.3659, 0.8546, 0.644], ["O", 0.0947, 0.1583, 0.079], ["O", 0.8159, 0.0555, 0.9863], ["O", 0.0283, 0.2543, 0.5527], ["O", 0.2718, 0.6693, 0.8167], ["O", 0.3351, 0.5597, 0.6471], ["O", 0.9789, 0.9331, 0.1289], ["O", 0.4906, 0.9178, 0.1966], ["O", 0.5362, 0.5315, 0.9481], ["Hf", 0.2006, 0.1971, 0.2274], ["Hf", 0.226, 0.8366, 0.8714], ["O", 0.3347, 0.2013, 0.1044], ["N", 0.8028, 0.7015, 0.7945], ["O", 0.055, 0.8925, 0.4345], ["N", 0.1581, 0.0655, 0.6099], ["Hf", 0.4228, 0.5557, 0.807], ["O", 0.8375, 0.1628, 0.4523], ["Hf", 0.1522, 0.6272, 0.6661], ["Hf", 0.3464, 0.8999, 0.2928], ["Hf", 0.6926, 0.1738, 0.9528], ["Hf", 0.2645, 0.0796, 0.9877], ["N", 0.0778, 0.1052, 0.3342], ["O", 0.4467, 0.62, 0.2529], ["O", 0.4176, 0.1953, 0.5955], ["O", 0.0972, 0.5219, 0.8098], ["Hf", 0.9018, 0.8036, 0.6831], ["O", 0.3085, 0.9824, 0.4397], ["O", 0.2911, 0.1837, 0.8592], ["Hf", 0.4016, 0.7041, 0.5609], ["Hf", 0.6933, 0.6327, 0.6292], ["O", 0.6437, 0.9984, 0.4785]]}, "structure_after_r2scan": {"lattice_angstrom": [[11.334, -0.287, -0.215], [-0.287, 11.872, 0.09], [-0.215, 0.09, 11.635]], "sites_fractional": [["Hf", 0.7476, 0.0596, 0.5821], ["O", 0.3154, 0.4882, 0.9498], ["O", 0.5375, 0.2094, 0.8472], ["Hf", 0.0528, 0.0071, 0.7531], ["Sr", 0.5153, 0.2375, 0.2538], ["O", 0.2358, 0.5627, 0.1519], ["O", 0.0047, 0.678, 0.5923], ["Sr", 0.8767, 0.4551, 0.838], ["O", 0.7345, 0.5434, 0.465], ["O", 0.9646, 0.6214, 0.1986], ["O", 0.8867, 0.7181, 0.3732], ["O", 0.7612, 0.5314, 0.002], ["O", 0.4042, 0.7771, 0.379], ["N", 0.1126, 0.3452, 0.284], ["Hf", 0.0845, 0.9492, 0.2652], ["Hf", 0.5522, 0.5494, 0.3887], ["Sr", 0.6978, 0.82, 0.3981], ["O", 0.8738, 0.4265, 0.199], ["Hf", 0.7255, 0.3685, 0.4906], ["Hf", 0.7008, 0.4376, 0.1337], ["N", 0.1236, 0.8407, 0.7279], ["Hf", 0.0879, 0.3875, 0.4578], ["Hf", 0.3778, 0.4346, 0.5667], ["Sr", 0.8861, 0.2332, 0.2723], ["O", 0.571, 0.6468, 0.7529], ["O", 0.1157, 0.7184, 0.9819], ["O", 0.9121, 0.4234, 0.4353], ["Hf", 0.851, 0.5577, 0.3262], ["N", 0.3597, 0.934, 0.9464], ["N", 0.2213, 0.7303, 0.5214], ["O", 0.904, 0.8955, 0.8484], ["O", 0.6803, 0.2686, 0.0881], ["Hf", 0.997, 0.0638, 0.995], ["Hf", 0.2793, 0.647, 0.3117], ["O", 0.3399, 0.1951, 0.351], ["Sr", 0.1583, 0.2759, 0.734], ["O", 0.5163, 0.4237, 0.1407], ["N", 0.5702, 0.6727, 0.5059], ["N", 0.671, 0.8031, 0.974], ["Hf", 0.5048, 0.8767, 0.0367], ["Hf", 0.2171, 0.8977, 0.5797], ["O", 0.6978, 0.2277, 0.5915], ["Hf", 0.4187, 0.5643, 0.0919], ["Hf", 0.679, 0.6509, 0.9016], ["Hf", 0.3196, 0.1499, 0.516], ["Sr", 0.9281, 0.7576, 0.0521], ["O", 0.3664, 0.5523, 0.4359], ["Hf", 0.7399, 0.9422, 0.8859], ["N", 0.5366, 0.4024, 0.4931], ["O", 0.7114, 0.4459, 0.6657], ["Hf", 0.1597, 0.5641, 0.943], ["Hf", 0.5891, 0.3039, 0.7083], ["Hf", 0.06, 0.7286, 0.4235], ["Hf", 0.0107, 0.0867, 0.4982], ["O", 0.2594, 0.3067, 0.5288], ["O", 0.689, 0.5677, 0.2492], ["O", 0.7823, 0.7693, 0.5835], ["O", 0.0448, 0.4585, 0.0173], ["O", 0.1149, 0.5677, 0.3619], ["N", 0.4413, 0.4076, 0.7384], ["O", 0.235, 0.0082, 0.1936], ["O", 0.0132, 0.1464, 0.8375], ["O", 0.4196, 0.7241, 0.0403], ["N", 0.9185, 0.987, 0.63], ["O", 0.7419, 0.2917, 0.8307], ["N", 0.187, 0.7989, 0.2856], ["O", 0.6994, 0.3351, 0.3245], ["O", 0.1656, 0.4788, 0.5888], ["Hf", 0.0608, 0.4849, 0.1855], ["N", 0.1237, 0.9678, 0.937], ["O", 0.6782, 0.009, 0.7423], ["Sr", 0.4138, 0.3136, 0.9592], ["Sr", 0.4564, 0.0318, 0.7705], ["O", 0.5969, 0.0196, 0.9627], ["O", 0.3812, 0.8662, 0.6449], ["O", 0.104, 0.1643, 0.0824], ["O", 0.8176, 0.0769, 0.9751], ["O", 0.0299, 0.2518, 0.5452], ["O", 0.2687, 0.667, 0.8228], ["O", 0.356, 0.5956, 0.6475], ["O", 0.9647, 0.9464, 0.1371], ["O", 0.4863, 0.9308, 0.1951], ["O", 0.5328, 0.5536, 0.9529], ["Hf", 0.1987, 0.2024, 0.2385], ["Hf", 0.2151, 0.8291, 0.8897], ["O", 0.3412, 0.1985, 0.1158], ["N", 0.8155, 0.6617, 0.7855], ["O", 0.0609, 0.9019, 0.4466], ["N", 0.1747, 0.0696, 0.6216], ["Hf", 0.4211, 0.5597, 0.8104], ["O", 0.846, 0.1185, 0.4426], ["Hf", 0.1646, 0.6279, 0.6661], ["Hf", 0.3467, 0.912, 0.2985], ["Hf", 0.6836, 0.1839, 0.9453], ["Hf", 0.2692, 0.0702, 0.0068], ["N", 0.0785, 0.1058, 0.3342], ["O", 0.4492, 0.6136, 0.2514], ["O", 0.4546, 0.1834, 0.6197], ["O", 0.0803, 0.526, 0.7941], ["Hf", 0.9126, 0.7862, 0.6956], ["O", 0.3172, 0.9861, 0.4471], ["O", 0.2845, 0.1691, 0.8738], ["Hf", 0.4109, 0.7305, 0.5491], ["Hf", 0.6973, 0.6204, 0.6281], ["O", 0.6391, 0.9764, 0.4881]]}, "run_times": ["r²SCAN and HSE06 on the channel's crystal in our DFT code (8 atoms): 8 s on 16 vCPUs (Intel Xeon).", "melt, quench and vibrations of the glass with PET-MAD, 6 runs (105 atoms): 1,721 to 2,619 s each on 4 vCPUs (AMD EPYC).", "r²SCAN relaxation of the glass in our DFT code, 6 runs (105 atoms): 203 to 1,195 s each on 16 vCPUs (AMD EPYC, Intel Xeon).", "levels of the glass in our DFT code, once with HSE06 and twice with dielectric-dependent PBE0, 6 runs (105 atoms): 638 to 1,924 s each on 16 vCPUs (AMD EPYC, Intel Xeon).", "melt and quench of the insulator on the channel with PET-MAD, 10 runs (274 atoms): 914 to 1,472 s each on 16 vCPUs (AMD EPYC, Intel Xeon).", "r²SCAN relaxation of the stack in our DFT code, 10 runs (370 atoms): 238 to 1,042 s each on 16 vCPUs (AMD EPYC, Intel Xeon)."]}